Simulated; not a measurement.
{"material": "amorphous As₄₁Se₅₉", "family": "selector and phase-change alloys", "design": {"base": "As", "second": "Se", "second_percent": 59, "third": null, "third_percent": 0, "fourth": null, "fourth_percent": 0}, "nominal_atomic_percent": {"As": 41.0, "Se": 59.0}, "method": "One cell of this glass, which learned potentials quenched from the melt and DFT then relaxed. One cell's values scatter about the glass's. The melts were cooled under a load, which was chosen to bring six trial glasses near their measured densities. So fast a quench leaves more disorder than a real glass has, and the composition may really crystallise or unmix. VASP then calculated the cells in r²SCAN+rVV10 at one k-point, without spin. A cell counts as relaxed if no force is over 0.15 eV/Å. A learned potential proposes how the ions follow a strain or a field, and directions in which it slides are pinned. That can leave one cell's modulus a fifth too high. The moduli are Voigt's averages, an upper bound. Neighbours are counted within 0.4 Å of the sum of their covalent radii but not across four-membered rings, and their means are over the atoms. The mean bond length averages each kind of bond's median. The formation energy is from the elements' crystals and molecules, whose runs had their own cutoff and k-meshes, with no correction. The electrons' responses are plain r²SCAN's. The spectrum is of independent electrons on a finer mesh, with the empty bands raised by HSE06's shift. Tauc's line is fitted where α is 100,000 to 400,000 per cm. The index is at 1550 nm, from that spectrum alone. The index leaves out the defects' absorption, below the Tauc gap or under 0.25 eV in r²SCAN. A nearly gapless cell's index can be a fifth from the others'.", "check_against_measurements": {"summary": "Against measurements on chalcogenide films and glasses, this method's mean error, and its root-mean-square error in a change, were: density 3% low and 4% (32 cases, and 1 with no value); Young's modulus 14% low and 20% (32 cases); index 7% high and 11% (18 cases); dielectric constant κ 4% high and 24% (8 cases, and 2 with no value); Tauc gap 22% low and 29% (27 cases). Over amorphous materials of all sorts, they were 1% high and 2% for 50 bond lengths, and 1% high and 13% for 53 coordination numbers. Between like materials the Tauc gap did no better than predicting no change. There were too few cases to judge dielectric constant κ. No formation energy or thermal conductivity was compared.", "properties": {"density": {"bar": "met", "least_change_taken_as_resolved": "10%"}, "Young's modulus": {"bar": "missed, with an error in a change of 20%, against a bar of 13% and 44% for predicting no change", "least_change_taken_as_resolved": "22%"}, "refractive index": {"bar": "missed, with an error in a change of 11%, against a bar of 3.5% and 22% for predicting no change", "least_change_taken_as_resolved": "13%"}, "mean bond length": {"bar": "missed, with an error in a change of 2.7% among films, against a bar of 2% and 22% for predicting no change", "least_change_taken_as_resolved": "4%"}, "mean coordination number": {"bar": "missed, with an error in a change of 13% (15% among films), against a bar of 10% and 69% for predicting no change", "least_change_taken_as_resolved": "17%"}}, "failed": {"Tauc gap, between like materials": "an error in a change of 29%, against a bar of 9% and 24% for predicting no change"}}, "atoms_in_the_cell": {"As": 42, "Se": 60}, "density_g_per_cm3": 4.407, "youngs_modulus_gpa": 11.488, "mean_coordination": 2.412, "mean_bond_length_angstrom": 2.426, "formation_energy_ev_per_atom": -0.042, "bulk_modulus_gpa": 11.495, "shear_modulus_gpa": 4.308, "failures": [], "structure_from_the_learned_potential": {"cubic_cell_side_angstrom": 14.313, "positions_angstrom": {"As": [[13.585, 0.516, 4.167], [0.231, 8.605, 2.779], [2.684, 8.499, 9.148], [3.981, 14.231, 10.98], [8.077, 2.098, 10.886], [8.395, 7.45, 1.637], [5.715, 7.066, 7.175], [7.383, 5.05, 4.458], [11.639, 11.536, 10.156], [13.919, 4.047, 12.583], [3.612, 9.553, 2.465], [7.503, 5.958, 10.132], [12.558, 2.55, 8.407], [2.309, 10.99, 6.849], [12.374, 6.462, 4.42], [8.068, 0.312, 3.087], [12.04, 0.778, 11.998], [3.039, 5.627, 2.311], [2.211, 11.325, 1.345], [11.455, 13.289, 6.639], [1.781, 7.591, 12.57], [7.996, 11.833, 0.078], [6.077, 8.866, 13.792], [7.089, 3.364, 7.447], [7.871, 3.859, 2.329], [9.864, 4.626, 12.308], [2.127, 0.205, 2.123], [9.318, 10.682, 3.136], [5.188, 0.625, 1.424], [13.714, 9.872, 12.721], [0.519, 3.025, 2.327], [9.84, 10.318, 7.172], [7.182, 13.125, 9.585], [0.339, 13.265, 8.307], [2.676, 2.113, 13.681], [6.515, 10.745, 7.349], [5.801, 0.051, 7.833], [5.042, 4.135, 4.377], [12.481, 6.396, 8.085], [11.164, 11.679, 12.581], [10.271, 5.449, 7.474], [5.432, 6.15, 11.659]], "Se": [[4.646, 2.846, 0.565], [12.684, 3.568, 0.324], [13.108, 13.116, 12.859], [14.16, 10.764, 1.905], [13.147, 4.622, 9.515], [7.679, 3.626, 12.736], [7.508, 0.581, 0.754], [2.783, 12.609, 3.353], [11.158, 1.886, 13.995], [13.802, 7.539, 13.417], [13.746, 5.655, 6.211], [6.261, 13.986, 11.651], [8.204, 9.758, 13.065], [10.341, 8.563, 2.393], [4.914, 8.497, 11.653], [9.152, 12.585, 6.625], [2.12, 9.064, 4.256], [6.906, 7.205, 3.566], [3.492, 2.234, 11.426], [1.563, 1.031, 8.219], [1.816, 4.413, 13.495], [0.687, 5.383, 2.82], [2.253, 12.041, 9.071], [1.825, 10.006, 12.587], [5.866, 1.124, 3.724], [10.059, 12.106, 1.342], [14.019, 14.237, 1.856], [4.806, 3.508, 6.687], [0.569, 12.504, 6.027], [12.154, 10.992, 6.83], [2.207, 1.873, 3.845], [9.408, 13.263, 12.528], [9.302, 6.82, 11.416], [9.614, 5.35, 1.594], [10.025, 3.412, 10.217], [6.476, 6.439, 13.8], [10.96, 3.24, 6.736], [6.137, 2.867, 9.597], [3.816, 6.428, 8.513], [1.123, 8.939, 7.359], [14.226, 1.795, 11.751], [0.128, 2.288, 6.875], [1.095, 7.129, 10.293], [3.085, 7.693, 1.035], [4.694, 12.053, 14.115], [12.911, 2.808, 3.729], [3.688, 6.148, 4.563], [9.692, 10.241, 9.572], [7.729, 1.115, 6.839], [3.017, 13.258, 13.01], [4.908, 9.223, 6.42], [5.76, 11.2, 9.588], [11.411, 13.752, 4.259], [10.202, 6.719, 5.459], [13.24, 9.727, 10.359], [9.402, 2.312, 3.337], [7.092, 10.579, 2.338], [5.532, 12.604, 6.181], [12.915, 8.809, 4.53], [7.355, 7.901, 8.743]]}}, "structure_relaxed_by_dft": {"cubic_cell_side_angstrom": 14.376, "positions_angstrom": {"As": [[13.72, 1.044, 5.063], [0.297, 9.001, 3.066], [2.709, 8.254, 9.297], [4.075, 14.009, 11.047], [8.052, 2.119, 10.418], [8.746, 7.329, 1.048], [5.592, 7.253, 7.117], [7.671, 5.121, 4.027], [11.575, 10.958, 10.408], [13.598, 3.252, 12.755], [3.78, 9.352, 2.975], [7.253, 5.941, 10.125], [12.633, 3.253, 8.184], [2.305, 11.515, 8.541], [12.388, 7.246, 4.448], [8.143, 0.299, 2.852], [12.2, 14.326, 11.832], [3.096, 5.771, 2.157], [2.915, 11.324, 1.628], [11.309, 13.833, 7.557], [1.874, 7.299, 12.688], [7.318, 11.567, 13.965], [5.692, 8.346, 14.022], [7.152, 3.5, 7.265], [8.148, 3.87, 1.911], [9.883, 4.563, 11.952], [1.691, 14.301, 2.535], [9.336, 10.777, 2.681], [5.074, 0.665, 1.462], [13.675, 9.308, 13.336], [0.737, 3.047, 2.468], [10.52, 10.577, 6.856], [7.428, 13.352, 9.413], [0.292, 14.23, 7.92], [2.608, 1.86, 13.694], [6.795, 10.791, 7.184], [6.003, 0.121, 7.628], [5.29, 4.271, 3.983], [12.404, 7.056, 8.164], [11.277, 11.337, 13.863], [10.247, 6.081, 7.396], [5.274, 5.699, 11.768]], "Se": [[4.538, 2.807, 0.439], [12.609, 2.228, 0.336], [13.166, 12.821, 13.444], [0.542, 11.004, 1.683], [12.774, 5.19, 9.625], [7.796, 3.355, 12.473], [7.317, 0.358, 0.586], [3.278, 12.772, 3.512], [10.928, 1.454, 13.283], [13.906, 6.975, 13.691], [13.759, 6.424, 6.264], [6.446, 14.244, 11.468], [7.63, 9.413, 12.919], [10.525, 8.796, 1.879], [4.548, 8.03, 11.895], [9.293, 12.677, 6.791], [2.063, 9.325, 4.63], [7.12, 7.17, 2.893], [3.382, 1.911, 11.412], [1.531, 1.891, 8.331], [1.444, 3.968, 13.444], [0.892, 5.335, 3.06], [0.858, 12.962, 9.919], [1.574, 9.678, 12.488], [6.04, 1.231, 3.633], [10.385, 12.545, 1.379], [13.931, 13.631, 3.463], [4.96, 3.554, 6.264], [1.733, 12.815, 6.588], [12.577, 11.797, 7.172], [2.242, 1.795, 3.969], [9.89, 11.967, 11.98], [9.053, 6.78, 11.459], [10.026, 5.296, 1.322], [9.839, 3.629, 9.726], [6.202, 5.959, 13.981], [11.045, 3.974, 6.501], [6.008, 2.936, 9.306], [3.454, 6.443, 7.872], [1.022, 9.513, 8.086], [14.256, 1.196, 11.636], [0.403, 3.5, 7.017], [1.308, 6.656, 10.419], [2.769, 7.988, 1.257], [5.07, 11.269, 13.006], [13.048, 2.948, 3.718], [4.067, 6.354, 4.268], [9.979, 9.749, 9.085], [7.976, 1.268, 6.746], [3.58, 13.097, 13.269], [4.84, 9.488, 6.573], [6.217, 11.307, 9.465], [11.378, 0.533, 5.403], [10.147, 7.326, 5.368], [12.224, 8.884, 11.423], [9.609, 2.216, 2.864], [7.04, 10.782, 1.899], [5.775, 12.69, 6.069], [12.883, 9.625, 4.577], [6.701, 8.052, 9.127]]}}, "run_times": ["melt and quench on a learned NEP in LAMMPS, and an anneal on PET-MAD-S 1.6, 6 runs (98 to 102 atoms): 763 to 797 s each on 4 vCPUs (Intel Xeon).", "r²SCAN+rVV10 relaxation in VASP, 6 runs (98 to 102 atoms): 481 to 1,914 s each on 16 vCPUs (AMD EPYC, Intel Xeon).", "r²SCAN response to a field in VASP, 4 runs (98 to 102 atoms): 1,562 to 3,164 s each on 16 vCPUs (AMD EPYC, Intel Xeon).", "r²SCAN+rVV10 force constants in VASP, 4 runs (98 to 102 atoms): 420 to 850 s each on 16 vCPUs (AMD EPYC, Intel Xeon).", "r²SCAN+rVV10 elastic constants in VASP, with no result: 609 s on 16 vCPUs (Intel Xeon).", "HSE06 levels in VASP, 4 runs (98 to 102 atoms): 153 to 207 s each on 16 vCPUs (AMD EPYC, Intel Xeon).", "r²SCAN optical spectrum in VASP, 4 runs (98 to 102 atoms): 365 to 640 s each on 16 vCPUs (AMD EPYC, Intel Xeon).", "r²SCAN+rVV10 elastic constants in VASP, 5 runs (98 to 102 atoms): 801 to 1,197 s each on 16 vCPUs (AMD EPYC, Intel Xeon)."]}